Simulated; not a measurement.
{"series": "on α-cristobalite SiO₂(101) with 4.9 single silanols per nm²: first M(C₅H₅)(NMe₂)₃ binds at O–H and loses NMe₂ as HNMe₂; and in this step H₂O replaces the grafted group's NMe₂ with OH, releasing HNMe₂, helped by one H₂O from the gas, which passes the proton on", "what_changes": "the central atom M", "about": "These values are gathered from the members' own records, and the series may have further members that aren't given here. A pair of members is compared in the methods that have both. The methods disagree on it if two put it in opposite orders, each by more than any stated margin, and it's otherwise too close to tell if one is within that margin. Signs are counted likewise. A percentage is null where the mean size is within the margin. Agreement between methods doesn't show that they're right.", "quantities": [{"quantity": "the saddle's energy from the gas, in eV", "methods_and_checks": [{"for": ["Hf"], "about": "Plane-wave PAW DFT on slabs in the DFT code, with no zero-point terms. A learned potential proposed the structures, r²SCAN+rVV10 converged them, and any other method is a single point on those. This sort of step missed our check against measurements. Against 4 measured apparent activation energies, of silanes with silica's OH and of water with Al–CH₃, with zero-point terms added, r²SCAN+rVV10 was off by 0.27 eV on average (31% of their mean size), and too low in 2. On the same structures the error was 0.26 eV (30%) in HSE06-D3(BJ), 0.28 eV (33%) in rev-vdW-DF2, 0.48 eV (56%) in RPBE. Of 5 differences over 0.3 eV between those cases, r²SCAN+rVV10 had the right sign in 3, and was off by 0.45 eV (55%) on average. One reference was measured in supercritical CO₂, and one is our slope through two measured rates. No barrier of a metal precursor, or on a nitride, was checked. As a rough test of energies, one molecule's ligand exchanges in r²SCAN+rVV10 released this share of a whole cycle's measured heat, which includes the film's condensation: 72% for Al₂O₃. RPBE has no dispersion term, so can put a state that dispersion binds, as it does a large adsorbed molecule, far too high. The methods' agreement is therefore also counted without it."}, {"for": ["Zr"], "about": "Plane-wave PAW DFT on slabs in the DFT code, with no zero-point terms. A learned potential proposed the structures, r²SCAN+rVV10 converged them, and any other method is a single point on those. This sort of step missed our check against measurements. Against 4 measured apparent activation energies, of silanes with silica's OH and of water with Al–CH₃, with zero-point terms added, r²SCAN+rVV10 was off by 0.27 eV on average (31% of their mean size), and too low in 2. On the same structures the error was 0.26 eV (30%) in HSE06-D3(BJ), 0.28 eV (33%) in rev-vdW-DF2, 0.48 eV (56%) in RPBE. Of 5 differences over 0.3 eV between those cases, r²SCAN+rVV10 had the right sign in 3, and was off by 0.45 eV (55%) on average. One reference was measured in supercritical CO₂, and one is our slope through two measured rates. No barrier of a metal precursor, or on a nitride, was checked. As a rough test of energies, one molecule's ligand exchanges in r²SCAN+rVV10 released this share of a whole cycle's measured heat, which includes the film's condensation: 72% for Al₂O₃. RPBE has no dispersion term, so can put a state that dispersion binds, as it does a large adsorbed molecule, far too high. The methods' agreement is therefore also counted without it. A value “on a cluster” is a hybrid's on the slab, corrected to the named method on a cluster that is cut from it, and so isn't independent of that hybrid's."}], "members": [{"member": "Hf", "r²SCAN+rVV10": -0.65, "HSE06-D3(BJ)": -0.42, "rev-vdW-DF2": -0.46, "RPBE": 0.65, "ωB97M-V": -0.47}, {"member": "Zr", "note": "Its own record lists a doubt.", "r²SCAN+rVV10": -0.73, "CCSD(T) on a cluster": -0.49, "HSE06-D3(BJ)": -0.48, "rev-vdW-DF2": -0.54, "RPBE": 0.56, "ωB97M-V": -0.54}], "agreement": {"margin": 0.03, "all methods but RPBE and CCSD(T) on a cluster": {"on_each_member's_sign": {"agree": 2, "disagree": 0}, "on_each_pair's_order": {"agree": 1, "disagree": 0}}, "all methods": {"on_each_member's_sign": {"agree": 0, "disagree": 2}, "on_each_pair's_order": {"agree": 1, "disagree": 0}}, "HSE06-D3(BJ) against r²SCAN+rVV10": {"on_each_member's_sign": {"agree": 2, "disagree": 0}, "on_each_pair's_order": {"agree": 1, "disagree": 0}, "mean_difference": 0.24, "mean_absolute_difference_as_percent_of_the_mean_size": 34.8, "mean_absolute_difference_in_changes_between_members_as_percent_of_their_mean_size": 25.0}, "rev-vdW-DF2 against r²SCAN+rVV10": {"on_each_member's_sign": {"agree": 2, "disagree": 0}, "on_each_pair's_order": {"agree": 1, "disagree": 0}, "mean_difference": 0.19, "mean_absolute_difference_as_percent_of_the_mean_size": 27.5, "mean_absolute_difference_in_changes_between_members_as_percent_of_their_mean_size": 0.0}, "ωB97M-V against r²SCAN+rVV10": {"on_each_member's_sign": {"agree": 2, "disagree": 0}, "on_each_pair's_order": {"agree": 1, "disagree": 0}, "mean_difference": 0.185, "mean_absolute_difference_as_percent_of_the_mean_size": 26.8, "mean_absolute_difference_in_changes_between_members_as_percent_of_their_mean_size": 12.5}, "RPBE against r²SCAN+rVV10": {"on_each_member's_sign": {"agree": 0, "disagree": 2}, "on_each_pair's_order": {"agree": 1, "disagree": 0}, "mean_difference": 1.29, "mean_absolute_difference_as_percent_of_the_mean_size": 187.7, "mean_absolute_difference_in_changes_between_members_as_percent_of_their_mean_size": 12.5}}}, {"quantity": "the reaction energy, in eV", "methods_and_checks": [{"for": ["Hf"], "about": "Plane-wave PAW DFT on slabs in the DFT code, with no zero-point terms. A learned potential proposed the structures, r²SCAN+rVV10 converged them, and any other method is a single point on those. This sort of step missed our check against measurements. Against 4 measured apparent activation energies, of silanes with silica's OH and of water with Al–CH₃, with zero-point terms added, r²SCAN+rVV10 was off by 0.27 eV on average (31% of their mean size), and too low in 2. On the same structures the error was 0.26 eV (30%) in HSE06-D3(BJ), 0.28 eV (33%) in rev-vdW-DF2, 0.48 eV (56%) in RPBE. Of 5 differences over 0.3 eV between those cases, r²SCAN+rVV10 had the right sign in 3, and was off by 0.45 eV (55%) on average. One reference was measured in supercritical CO₂, and one is our slope through two measured rates. No barrier of a metal precursor, or on a nitride, was checked. As a rough test of energies, one molecule's ligand exchanges in r²SCAN+rVV10 released this share of a whole cycle's measured heat, which includes the film's condensation: 72% for Al₂O₃. RPBE has no dispersion term, so can put a state that dispersion binds, as it does a large adsorbed molecule, far too high. The methods' agreement is therefore also counted without it."}, {"for": ["Zr"], "about": "Plane-wave PAW DFT on slabs in the DFT code, with no zero-point terms. A learned potential proposed the structures, r²SCAN+rVV10 converged them, and any other method is a single point on those. This sort of step missed our check against measurements. Against 4 measured apparent activation energies, of silanes with silica's OH and of water with Al–CH₃, with zero-point terms added, r²SCAN+rVV10 was off by 0.27 eV on average (31% of their mean size), and too low in 2. On the same structures the error was 0.26 eV (30%) in HSE06-D3(BJ), 0.28 eV (33%) in rev-vdW-DF2, 0.48 eV (56%) in RPBE. Of 5 differences over 0.3 eV between those cases, r²SCAN+rVV10 had the right sign in 3, and was off by 0.45 eV (55%) on average. One reference was measured in supercritical CO₂, and one is our slope through two measured rates. No barrier of a metal precursor, or on a nitride, was checked. As a rough test of energies, one molecule's ligand exchanges in r²SCAN+rVV10 released this share of a whole cycle's measured heat, which includes the film's condensation: 72% for Al₂O₃. RPBE has no dispersion term, so can put a state that dispersion binds, as it does a large adsorbed molecule, far too high. The methods' agreement is therefore also counted without it. A value “on a cluster” is a hybrid's on the slab, corrected to the named method on a cluster that is cut from it, and so isn't independent of that hybrid's."}], "members": [{"member": "Hf", "r²SCAN+rVV10": -0.62, "HSE06-D3(BJ)": -0.6, "rev-vdW-DF2": -0.58, "RPBE": -0.98, "ωB97M-V": -0.61}, {"member": "Zr", "note": "Its own record lists a doubt. In RPBE another of its products lies lower.", "r²SCAN+rVV10": -0.55, "HSE06-D3(BJ)": -0.54, "rev-vdW-DF2": -0.51, "RPBE": -0.9, "ωB97M-V": -0.57}], "agreement": {"margin": 0.03, "all methods but RPBE": {"on_each_member's_sign": {"agree": 2, "disagree": 0}, "on_each_pair's_order": {"agree": 1, "disagree": 0}}, "all methods": {"on_each_member's_sign": {"agree": 2, "disagree": 0}, "on_each_pair's_order": {"agree": 1, "disagree": 0}}, "HSE06-D3(BJ) against r²SCAN+rVV10": {"on_each_member's_sign": {"agree": 2, "disagree": 0}, "on_each_pair's_order": {"agree": 1, "disagree": 0}, "mean_difference": 0.015, "mean_absolute_difference_as_percent_of_the_mean_size": 2.6, "mean_absolute_difference_in_changes_between_members_as_percent_of_their_mean_size": 14.3}, "rev-vdW-DF2 against r²SCAN+rVV10": {"on_each_member's_sign": {"agree": 2, "disagree": 0}, "on_each_pair's_order": {"agree": 1, "disagree": 0}, "mean_difference": 0.04, "mean_absolute_difference_as_percent_of_the_mean_size": 6.8, "mean_absolute_difference_in_changes_between_members_as_percent_of_their_mean_size": 0.0}, "ωB97M-V against r²SCAN+rVV10": {"on_each_member's_sign": {"agree": 2, "disagree": 0}, "on_each_pair's_order": {"agree": 1, "disagree": 0}, "mean_difference": -0.005, "mean_absolute_difference_as_percent_of_the_mean_size": 2.6, "mean_absolute_difference_in_changes_between_members_as_percent_of_their_mean_size": 42.9}, "RPBE against r²SCAN+rVV10": {"on_each_member's_sign": {"agree": 2, "disagree": 0}, "on_each_pair's_order": {"agree": 1, "disagree": 0}, "mean_difference": -0.355, "mean_absolute_difference_as_percent_of_the_mean_size": 60.7, "mean_absolute_difference_in_changes_between_members_as_percent_of_their_mean_size": 14.3}}}]}